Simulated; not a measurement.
{"formula": "La3Ni2Sn4", "space_group": "C2/m", "property": "plasma frequency and Fermi velocity", "method": {"name": "r²SCAN", "program": "The DFT code and BoltzTraP2 26.3.1", "known_error": "In our tests on 28 metals, its plasma frequencies missed the measured ones by 13% in the median and were mostly too high, most of all in the magnets Fe and FeSn, at 1.7 and 2.6 times the measured."}, "notes": ["BoltzTraP2 interpolated the bands from 746 irreducible k-points. The sums over the Fermi surface are at 300 K, without spin–orbit coupling. The plasma frequency is Drude's, unscreened. All electrons are taken to have one mean free path λ, which isn't calculated. Correlations that make electrons heavier are left out."], "values": {"plasma_frequency_eV": 2.64, "rms_fermi_velocity_1e5_m_per_s": 3.12, "resistivity_times_mean_free_path_1e-16_ohm_m2": 24.3, "lowest_plasma_frequency_eV": 1.74, "highest_plasma_frequency_eV": 3.23, "resistivity_times_mean_free_path_along_best_axis_1e-16_ohm_m2": 17.7, "resistivity_times_mean_free_path_along_worst_axis_1e-16_ohm_m2": 44.5}, "structure": {"cell": {"a": 11.714, "b": 4.557, "c": 8.808, "beta": 103.62}, "sites": [["La", "2a", 0, 0, 0], ["La", "4i", 0.3767, 0, 0.3117], ["Ni", "4i", 0.2967, 0, 0.6077], ["Sn", "4i", 0.0986, 0, 0.3937], ["Sn", "4i", 0.291, 0, 0.9107]], "relaxed_in": "r²SCAN", "starting_structure": "a calculated one from the Alexandria database"}, "ground_state": {"method": "r²SCAN", "program": "dft", "energy_above_hull_meV_per_atom": 32, "magnetic_order": "none"}, "notes_on_the_results": {"notes": ["The plasma frequency is 3.23 eV along b, 2.73 at 19° from a and 1.74 at 19° from the normal to the ab plane, with a root mean square of 2.64. On their own k-mesh, these sums have 0.69 states per eV and atom at the Fermi level.", "The resistivity times λ is 17.7 × 10⁻¹⁶ Ω m² along b, 22.5 at 11° from [10−1] and 44.5 at 20° from the normal to the ab plane, with a harmonic mean of 24.3."]}, "run_times": {"this_property": ["r²SCAN single point with band energies, 5 runs (9 atoms, 200 k-points): from 14 s (bands at 112 k-points) to 32 s (bands at 746 k-points) on 16 vCPUs (AMD EPYC), summing to 1.9 min.", "BoltzTraP2, band interpolation and Boltzmann transport, 3 runs (9 atoms, 6 bands): from 5 s (112 irreducible k-points) to 6 s (746 irreducible k-points) on 4 vCPUs (AMD EPYC), summing to 16 s.", "Together these used 32 vCPU-minutes."]}}